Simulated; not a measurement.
{"formula": "Li2O", "space_group": "Fm-3m", "property": "the band gap in LAK, TASK, mTASK or HLE17, semilocal stand-ins for a hybrid", "method": {"name": "a meta-GGA made for gaps, starting from the crystal as relaxed in r²SCAN", "program": "VASP 6.6.1", "settings": {"functional": "mTASK"}, "run_in": "mTASK", "in_general": "Each meta-GGA is self-consistent on the ground state's structure and magnetic order, without spin–orbit coupling. In our tests against measured gaps, mean errors for s–p semiconductors and wide-gap insulators were: TASK +0.1 and −0.5 eV, mTASK +0.4 and +0.5, LAK −0.2 and −2.4, HLE17 −0.3 and −1.7, and r²SCAN −0.6 and −2.5. All were low for oxides with empty d shells, and TASK averaged −0.7 in oxides and fluorides. VASP gives the levels, and our own scripts find the band edges. Any check in GPAW calls Libxc through a wrapper of our own for LAK and HLE17, and makes some of its PAW files afresh."}, "values": {"band_gap_in_mTASK_in_eV": 8.17, "excess_of_the_least_direct_gap_over_the_band_gap_in_mTASK_in_eV": 0.22}, "structure": {"cell": {"a": 4.573}, "sites": [["Li", "8c", 0.25, 0.25, 0.25], ["O", "4a", 0, 0, 0]], "relaxed_in": "r²SCAN", "starting_structure": "a measured one from the Crystallography Open Database"}, "notes_on_the_results": {"notes": ["Band gap in mTASK, by VASP, on the structure that r²SCAN gave: 8.17 eV, indirect, from Γ to X. The least direct gap is 8.39 eV, at Γ.", "Band gap in r²SCAN itself, by our DFT code in the ground state: 5.77 eV, indirect, from Γ to X."]}, "run_times": {"this_calculation": ["VASP, mTASK ground state and band-edge search (3 atoms, 7×7×7 k-mesh): 22 s on 16 vCPUs (AMD EPYC)."]}}